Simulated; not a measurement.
{"formula": "Zr3Ir2CuZnAl2", "space_group": "Amm2", "property": "Bader charges", "method": {"name": "r²SCAN, with Bader's analysis of the density", "program": "our DFT code", "known_error": "In our tests on over 100 crystals, our DFT code's and VASP's mean charges of an element differed by 0.01 e in the median, and by about 0.3 e at most, in perchlorates, where our DFT code's match a calculation with all the electrons."}, "notes": ["A Bader charge is not an oxidation state: in a salt it's usually smaller, and in an alloy it also counts how the atoms share the space.", "Our own script averages the atoms' charges, and gives any maximum of the density on a bond between two like atoms of a non-metal or metalloid to those atoms.", "Electrons between the atoms, as in an electride, count as an atom's unless the density has a maximum there.", "The values leave out spin–orbit coupling."], "values": {"mean_charges_e": {"Zr": 1.66, "Ir": -2.66, "Cu": -1.98, "Zn": -0.21, "Al": 1.26}, "mean_basin_volumes_Å3": {"Zr": 13.5, "Ir": 27.3, "Cu": 21.5, "Zn": 15.4, "Al": 10.1}}, "structure": {"cell": {"a": 3.427, "b": 12.383, "c": 7.181}, "sites": [["Zr", "2a", 0, 0, 0], ["Zr", "4d", 0, 0.2, 0.382], ["Ir", "4e", 0.5, 0.1699, 0.0833], ["Cu", "2a", 0, 0, 0.5882], ["Zn", "2b", 0.5, 0, 0.3323], ["Al", "4e", 0.5, 0.1258, 0.7154]], "relaxed_in": "r²SCAN", "starting_structure": "a calculated one from the Open Quantum Materials Database"}, "ground_state": {"method": "r²SCAN", "program": "our DFT code", "energy_above_hull_meV_per_atom": 27, "magnetic_order": "none"}, "run_times": {"this_property": ["Our DFT code, r²SCAN single point with Bader charges (9 atoms, 600 k-points): 53 s on 4 vCPUs (AMD EPYC)."]}}